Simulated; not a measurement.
{"formula": "K3AcPu2O9", "space_group": "P3m1", "property": "refractive index and optical absorption", "method": {"name": "r²SCAN by independent particles, moved to HSE06's gap, without excitons, local fields, phonons or spin–orbit coupling", "program": "dft", "known_error": "We have no test on magnets, and in our tests on 54 other crystals with direct gaps over 1.2 eV, it missed the refractive index measured below the gap by 3% on average."}, "notes": ["Spin–orbit coupling, which is left out, splits a partly filled f shell, and may change the gap and this spectrum markedly.", "The onsets share the error of HSE06's gap. We have no test on such magnets, and in our tests on four magnetic dioxides of actinides HSE06 missed the measured gap by 0.3 eV on average.", "The remaining notes are on the crystal's structure and ground state.", "A partly filled 5f shell has several states in r²SCAN, and a calculation can end in one that is up to 0.1 eV per atom above the lowest, with another gap and another ranking of the magnetic orders. An order of the 5f electrons can distort a crystal far more here than it really does: in our tests it strained a cubic one by 3.5%.", "r²SCAN puts the filled 5f levels of plutonium too high and the empty ones too low, so the real gap may be much wider than r²SCAN's, as it was by 1.5 to 2 eV in our tests of three dioxides.", "With spin–orbit coupling a gap in r²SCAN is usually too narrow, so it needn't be nearer the real one than the gap without.", "r²SCAN can choose the wrong magnetic order, or give one to a crystal that really has none."], "caution": "Some of these results are doubtful; see the notes after them.", "structure": {"cell": {"a": 6.186, "c": 7.691}, "sites": [["K", "1a", 0, 0, 0], ["K", "1b", "1/3", "2/3", 0.3106], ["K", "1c", "2/3", "1/3", 0.6702], ["Ac", "1a", 0, 0, 0.4935], ["Pu", "1b", "1/3", "2/3", 0.8409], ["Pu", "1c", "2/3", "1/3", 0.1546], ["O", "3d", 0.1829, 0.8171, 0.6922], ["O", "3d", 0.4911, 0.5089, 0.9893], ["O", "3d", 0.8218, 0.1782, 0.305]], "relaxed_in": "r²SCAN", "starting_structure": "a calculated one from the Alexandria database"}, "values": {"refractive_index_at_long_wavelengths": 2.09, "electronic_permittivity": 4.36, "refractive_index_at_589_nm": 2.2, "refractive_index_at_589_nm_by_polarisation": {"across c": 2.2, "along c": 2.21}, "birefringence_at_long_wavelengths": 0.01, "birefringence_at_589_nm": 0.011, "abbe_number": null, "onset_of_direct_absorption_at_1_per_μm_eV": 2.9, "onset_above_band_gap_eV": 0.45, "onset_of_direct_absorption_at_10_per_μm_eV": 2.94, "direct_absorption_at_589_nm_per_μm": 0, "efficiency_of_an_ideal_solar_cell_0.5_μm_thick_by_direct_absorption_percent": 4.4}, "ground_state": {"method": "r²SCAN", "program": "dft", "energy_above_hull_meV_per_atom": 67, "magnetic_order": "ferrimagnetic"}, "notes_on_the_results": {"notes": ["Every transition is moved up by 1.91 eV, which makes the least direct gap 2.90 eV, as in HSE06. The band gap in HSE06 is 2.45 eV, and without a phonon or the flip of a spin nothing is absorbed between the two.", "The transition across r²SCAN's least direct gap, at M, is weak: its Kane energy 2|p|²/m is 0.02 eV, as a mean over polarisations (0.03 across c and 0.00 along c). The first transition at that point whose mean Kane energy is 1 eV or more lies 2.37 eV higher. But absorption is strong just above that gap, so the transition across the least direct gap doesn't describe the edge.", "Up to 10 eV, the mean ε₂, smoothed by 0.1 eV, has 6 peaks, of which the lowest in energy and the most prominent are 2.9 at 3.1 eV, 4.7 at 5.1 eV, 5.2 at 7.2 eV and 4.2 at 8.4 eV.", "The mean index rises by 0.1364 from 656 to 486 nm, for an Abbe number of 8.8, which doesn't count, since with the flip of a spin the crystal could absorb some of that light across its band gap.", "Sunlight (AM1.5G) offers 6.8 mA/cm² above the band gap of 2.45 eV, of which a film 500 nm thick on a mirror, with no reflection at its front, absorbs 2.2 by direct transitions. With only the radiative loss of a perfect absorber with that gap, a film's efficiency would be 4.4%. That is as uncertain as the absorption near the edge.", "The shift exceeds the gap that it corrects, so the strength of the absorption near the edge is uncertain. Where that absorption is strong, the index is uncertain too, even at long wavelengths. In a magnet one shift for all transitions is crude, and those within an ion's own shell, which colour many such crystals, are missing. With Pu, spin–orbit coupling could lower the edge by anything from almost nothing to about 1.2 eV, and no value from this spectrum is corrected for that. If p, d or f levels of Pu form a band edge, spin–orbit coupling mixes them, which can brighten a weak or forbidden transition, though not one that parity forbids. r²SCAN misplaces the f levels of Pu, so the transitions from or to them are unreliable.", "The remaining notes are on the crystal's structure and ground state.", "The crystal's relaxation began in space group P-3m1 with 15 atoms in the primitive cell, and didn't keep that symmetry.", "The ground state's moments on plutonium are the spins alone, without the orbital moments that spin–orbit coupling brings. The real moments on plutonium, and their order, may be quite different, or they may vanish.", "Against the structure on which the magnetic orders were first compared, the lowest one's relaxation shifts atoms by up to 0.11 Å."]}, "run_times": {"this_property": ["HSE06 single point with band energies, 2 runs (15 atoms, 36 k-points, bands at 4 k-points, spin-polarised): 5.1 to 5.7 min each on 32 vCPUs (Intel Xeon).", "PBEsol+U single point, 2 runs (15 atoms, 18 k-points, spin-polarised): 37 s each on 4 vCPUs (Intel Xeon).", "PBEsol+U search for the lowest filling of the orbitals (15 atoms, 18 k-points, spin-polarised, light settings): 4.6 min on 4 vCPUs (Intel Xeon).", "r²SCAN single point with independent-particle optics, 2 runs (15 atoms, 144 k-points, spin-polarised): 4.0 min (1 k-point for the optics, 57 empty bands) and 41 min (88 empty bands, k·p interpolation between the k-points) on 4 vCPUs (Intel Xeon).", "Together these used 9.2 vCPU-hours."]}}